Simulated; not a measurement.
{"formula": "Mg2PdAl6", "space_group": "P-3m1", "property": "Bader charges", "method": {"name": "r²SCAN, with Bader's analysis of the density", "program": "our DFT code", "known_error": "In our tests on over 100 crystals, our DFT code's and VASP's mean charges of an element differed by 0.01 e in the median, and by about 0.3 e at most, in perchlorates, where our DFT code's match a calculation with all the electrons."}, "notes": ["A Bader charge is not an oxidation state: in a salt it's usually smaller, and in an alloy it also counts how the atoms share the space.", "Our own script averages the atoms' charges, and gives any maximum of the density on a bond between two like atoms of a non-metal or metalloid to those atoms.", "Electrons between the atoms, as in an electride, count as an atom's unless the density has a maximum there."], "structure": {"cell": {"a": 5.44, "c": 6.265}, "sites": [["Mg", "2d", "1/3", "2/3", 0.091], ["Pd", "1a", 0, 0, 0], ["Al", "6i", 0.1685, 0.8315, 0.6742]], "relaxed_in": "r²SCAN", "starting_structure": "a calculated one from the Alexandria database"}, "values": {"mean_charges_e": {"Mg": 1.57, "Pd": -3.44, "Al": 0.05}, "mean_basin_volumes_Å3": {"Mg": 7.0, "Pd": 35.6, "Al": 18.5}}, "ground_state": {"method": "r²SCAN", "program": "our DFT code", "energy_above_hull_meV_per_atom": 88, "magnetic_order": "none"}, "run_times": {"this_property": ["Our DFT code, r²SCAN single point with Bader charges (9 atoms, 648 k-points): 24 s on 4 vCPUs (AMD EPYC)."]}}